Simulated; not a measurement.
{"formula": "Y6ZnGe2S14", "space_group": "P3", "property": "orbital make-up of the electronic states", "method": {"name": "r²SCAN, with Löwdin's projections of the states", "program": "our DFT code", "known_error": "In our tests on 61 crystals, our DFT code and VASP agreed within 0.05 eV on a centre and 1 point on a share nine times in ten, but another choice of orbitals often changes a share by 10 to 60% of itself, and typically moves a centre by 0.1 eV, or by 0.3 for an early metal's d and 0.7 for a metal's p."}, "notes": ["Our DFT code projects the states on free atoms' orbitals, made orthogonal by Löwdin's method, and our own script averages over energy, so counts and shares are approximate.", "A shell's centre is the mean energy of the middle 80% of its filled states, over all its element's atoms, and its marks are the means around their 10% and 90% points. Its count includes its share of the bonds, so a formally empty shell has one too.", "In our tests against measurement (in arXiv:1505.05245 and arXiv:2007.11150), r²SCAN put the d states of Zn and Cd 1.6 to 3.2 eV too high.", "Energies are from the valence-band top, and states are counted down to −17 eV. A shell may have gaps between its marks, so its centre is a mean and needn't be a level. Weight in a distant band can pull a mark far out, and the centre too.", "The shares of the highest filled and the lowest empty state are means over any states that are degenerate with them. Those within 0.3 eV can differ, since a flatter band nearby can outweigh that state.", "The rest of the states lies in shells that aren't named, such as most elements' outer s, or in no orbital, as between the atoms. Most metals' empty p shells aren't projected on, so their neighbours' counts and shares take in part of that weight.", "The d shell of Y is wide enough to take in part of the neighbours' states, so its weight in the filled states can be too high.", "The remaining notes are on the crystal's structure and ground state.", "The gap in r²SCAN is typically 20 to 30% too narrow, by our tests."], "values": {"filled_shells": {"Y 4d": {"electrons_per_atom": 1.7, "centre_eV": null, "lower_mark_eV": null, "upper_mark_eV": -1.0}, "Zn 3d": {"electrons_per_atom": 10.0, "centre_eV": -6.09, "lower_mark_eV": -6.2, "upper_mark_eV": -5.7}, "Ge 4s": {"electrons_per_atom": 1.2, "centre_eV": -10.02, "lower_mark_eV": -14.2, "upper_mark_eV": -6.1}, "Ge 4p": {"electrons_per_atom": 2.2, "centre_eV": null, "lower_mark_eV": null, "upper_mark_eV": -2.4}, "S 3p": {"electrons_per_atom": 4.7, "centre_eV": -2.21, "lower_mark_eV": -4.5, "upper_mark_eV": -0.6}}, "shares_within_0.3_eV_of_the_valence_band_top_percent": {"S 3p": 90, "Y 4d": 6, "Zn 3d": 1, "the rest": 2}, "shares_within_0.3_eV_of_the_conduction_band_bottom_percent": {"S 3p": 32, "Y 4d": 31, "Ge 4s": 23, "Ge 4p": 2, "the rest": 13}, "shares_of_the_highest_filled_state_percent": {"S 3p": 94, "Y 4d": 4, "Zn 3d": 1, "the rest": 2}, "shares_of_the_lowest_empty_state_percent": {"S 3p": 33, "Ge 4s": 26, "Y 4d": 22, "Ge 4p": 2, "the rest": 16}}, "structure": {"cell": {"a": 9.746, "c": 5.917}, "sites": [["Y", "3d", 0.1428, 0.3592, 0], ["Y", "3d", 0.3591, 0.2178, 0.5086], ["Zn", "1a", 0, 0, 0.2921], ["Ge", "1b", "1/3", "2/3", 0.4222], ["Ge", "1c", "2/3", "1/3", 0.9335], ["S", "1b", "1/3", "2/3", 0.7943], ["S", "1c", "2/3", "1/3", 0.3043], ["S", "3d", 0.1015, 0.251, 0.5592], ["S", "3d", 0.0963, 0.5727, 0.2647], ["S", "3d", 0.2483, 0.1457, 0.0785], ["S", "3d", 0.5227, 0.0965, 0.7744]], "relaxed_in": "r²SCAN", "starting_structure": "a calculated one from the Materials Project"}, "ground_state": {"method": "r²SCAN", "program": "our DFT code", "energy_above_hull_meV_per_atom": 11, "magnetic_order": "none"}, "notes_on_the_results": {"notes": ["Part of Y 4d lies far down, among the s bands, which pull its lower mark down to −11.8 eV, and can pull its centre too, which comes out at −3.46 eV, so neither is given as a value.", "Part of Ge 4p lies far down, among the s bands, which pull its lower mark down to −12.6 eV, and can pull its centre too, which comes out at −6.54 eV, so neither is given as a value."]}, "run_times": {"this_property": ["Our DFT code, r²SCAN single point with density of states (23 atoms, 45 k-points, 490-point k-mesh for the density of states): 75 s on 16 vCPUs (AMD EPYC)."]}}